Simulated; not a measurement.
{"formula": "Sr3EuCl8", "space_group": "I4/mmm", "property": "band gap", "method": {"name": "HSE06, without phonons or spin–orbit coupling", "program": "our DFT code", "known_error": "In our tests on three rock-salt chalcogenides of divalent europium, HSE06's gap was 1 to 1.5 eV narrower than the measured one, and we have no test on its other compounds."}, "notes": ["With divalent europium this gap depends on the code: VASP's is usually about 0.3 eV narrower than our DFT code's.", "HSE06 with spin–orbit coupling isn't set up here for magnets.", "The remaining notes are on the crystal's structure and ground state.", "r²SCAN can make the volume of a compound of divalent Eu 5% too small.", "r²SCAN puts europium's filled 4f states too high, so the real gap may be much wider than r²SCAN's.", "r²SCAN+rVV10 can choose the wrong magnetic order, or give one to a crystal that really has none."], "caution": "The crystal's structure or ground state is in some doubt; see the notes after the results.", "structure": {"cell": {"a": 6.938, "c": 13.875}, "sites": [["Sr", "2a", 0, 0, 0], ["Sr", "4d", 0, 0.5, 0.25], ["Eu", "2b", 0, 0, 0.5], ["Cl", "16m", 0.2493, 0.2493, 0.3753]], "relaxed_in": "r²SCAN+rVV10", "starting_structure": "a calculated one, made by putting other elements into a structure from the Materials Project or the Crystallography Open Database and relaxing it with the learned potential PET-OMat"}, "values": {"band_gap_eV": 3.89, "gap_type": "direct", "valence_top_at": "Γ", "conduction_bottom_at": "Γ", "least_direct_gap_eV": 3.89, "band_gap_with_spin_orbit_eV": null}, "ground_state": {"method": "r²SCAN+rVV10", "program": "our DFT code", "energy_above_hull_meV_per_atom": 13, "band_gap_eV": 1.62, "magnetic_order": "ferromagnetic", "kind_of_order_is_decided_in_this_method": false}, "notes_on_the_results": {"notes": ["Both edges belong to the majority spin.", "The remaining notes are on the crystal's structure and ground state.", "The magnetic order is undecided, since the lowest states are too close to rank with confidence.", "The gap depends on the order: in r²SCAN+rVV10 and on the same k-points, another state, with opposed spins and no net moment, has a gap that is 0.08 eV wider."]}, "run_times": {"this_property": ["Our DFT code, HSE06 single point with band energies (12 atoms, 3×3×3 k-mesh, bands at 5 k-points, spin-polarised): 29 s on 16 vCPUs (Intel Xeon)."]}}